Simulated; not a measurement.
{"formula": "Sb2Te5", "space_group": "C2/m", "property": "band gap under pressure", "method": {"name": "r²SCAN+rVV10, from cells of slightly less and more volume with the shape and atoms relaxed, at 0 K", "program": "dft", "known_error": "In our tests of r²SCAN on nine mostly stiff crystals without moments, the gap's dE/d ln V was on average 1.0 eV from the measured one and its dE/dP 7 meV per GPa, though a soft crystal's error per GPa can be many times that."}, "notes": ["Its molecules, chains or layers are only weakly bound to one another, so the modulus, and any slope per GPa, is rough.", "The slopes leave out spin–orbit coupling, which can change them.", "The remaining notes are on the crystal's structure and ground state.", "Without spin–orbit coupling, a narrow gap in r²SCAN+rVV10 of a compound of Sb, Te, Hg or Tl can be too wide as well as too narrow.", "With spin–orbit coupling a gap in r²SCAN+rVV10 is usually too narrow, so it needn't be nearer the real one than the gap without."], "structure": {"cell": {"a": 15.301, "b": 4.145, "c": 9.238, "beta": 110.61}, "sites": [["Sb", "4i", 0.3756, 0, 0.6731], ["Te", "2a", 0, 0, 0], ["Te", "4i", 0.1339, 0, 0.5429], ["Te", "4i", 0.4239, 0, 0.1633]], "relaxed_in": "r²SCAN+rVV10", "starting_structure": "a calculated one from the Open Quantum Materials Database"}, "values": {"gap_slope_with_pressure_meV_per_GPa": -389, "gap_slope_with_log_volume_eV": 2.21, "least_direct_gap_slope_with_log_volume_eV": 2.14, "hydrostatic_bulk_modulus_GPa": 5.7}, "ground_state": {"method": "r²SCAN+rVV10", "program": "dft", "energy_above_hull_meV_per_atom": 109, "band_gap_eV": 0.41, "band_gap_with_spin_orbit_eV": 0.29, "magnetic_order": "none"}, "notes_on_the_results": {"notes": ["With 2% less and more volume (steps of 0.02 in ln V), and the shape and atoms relaxed, the pressure changes by +0.11 and −0.11 GPa, which is a bulk modulus of 5.7 GPa. Each 1% of volume changes a by 0.43%, b by −0.01% and c by 0.34%, and the angles too.", "The r²SCAN+rVV10 gap changes by −43 meV when squeezed and by +46 meV when stretched, so dE/d ln V is 2.21 eV and dE/dP is −388.8 meV per GPa.", "The least direct gap changes by −42 meV when squeezed and by +44 meV when stretched, so its dE/d ln V is 2.14 eV and its dE/dP is −377.2 meV per GPa."]}, "run_times": {"this_property": ["r²SCAN+rVV10 relaxation in a fixed cell, 7 runs (7 atoms, 144 k-points): from 10 s (3 steps) to 18 s (5 steps) on 16 vCPUs (AMD EPYC), summing to 95 s.", "r²SCAN+rVV10 single point with band energies, 3 runs (7 atoms, 96 k-points, bands at 48 k-points): 8 to 9 s each on 16 vCPUs (AMD EPYC), summing to 25 s.", "Together these used 32 vCPU-minutes."]}}